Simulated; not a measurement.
{"formula": "Ba2CeZrS6", "space_group": "P2_1/c", "property": "Bader charges", "method": {"name": "r²SCAN+rVV10, with Bader's analysis of the density", "program": "our DFT code", "known_error": "In our tests on over 100 crystals, our DFT code's and VASP's mean charges of an element differed by 0.01 e in the median, and by about 0.3 e at most, in perchlorates, where our DFT code's match a calculation with all the electrons."}, "notes": ["A Bader charge is not an oxidation state: in a salt it's usually smaller, and in an alloy it also counts how the atoms share the space.", "Our own script averages the atoms' charges, and gives any maximum of the density on a bond between two like atoms of a non-metal or metalloid to those atoms.", "The remaining notes are on the crystal's structure and ground state.", "r²SCAN leaves the 4f electron of trivalent Ce at the Fermi level, which can make an insulator a metal. A partly filled 4f shell has several states in r²SCAN, and a calculation can end in one that is up to 0.1 eV per atom above the lowest.", "The gap in r²SCAN+rVV10 is typically 20 to 30% too narrow, by our tests."], "caution": "The crystal's structure or ground state is in some doubt; see the notes after the results.", "values": {"mean_charges_e": {"Ba": 1.53, "Ce": 1.95, "Zr": 2.22, "S": -1.21}, "mean_basin_volumes_Å3": {"Ba": 27.0, "Ce": 18.0, "Zr": 12.4, "S": 30.2}}, "structure": {"cell": {"a": 7.111, "b": 7.325, "c": 12.414, "beta": 124.71}, "sites": [["Ba", "4e", 0.265, 0.0582, 0.7504], ["Ce", "2a", 0, 0, 0], ["Zr", "2d", 0.5, 0, 0.5], ["S", "4e", 0.18, 0.0128, 0.2569], ["S", "4e", 0.2506, 0.6981, 0.0402], ["S", "4e", 0.344, 0.2112, 0.0404]], "relaxed_in": "r²SCAN+rVV10", "starting_structure": "a calculated one from the Alexandria database"}, "ground_state": {"method": "r²SCAN+rVV10", "program": "our DFT code", "energy_above_hull_meV_per_atom": 10, "magnetic_order": "none"}, "notes_on_the_results": {"notes": ["The remaining notes are on the crystal's structure and ground state.", "Its Ce comes out tetravalent, with no moment, which is doubtful in a compound without N, O, F or Cl: in our tests Ce was trivalent in all 30 such compounds that had a gap and a measured structure, though most of their formulas ask for that. So the real crystal, if it exists, may have moments on Ce, and then a narrower gap or none, whatever the method's usual error."]}, "run_times": {"this_property": ["Our DFT code, r²SCAN+rVV10 single point with Bader charges (20 atoms, 72 k-points): 31 s on 16 vCPUs (Intel Xeon)."]}}